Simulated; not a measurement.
{"material": "amorphous SiO₂/largely crystalline HfO₂ with an oxide layer of 75% Ta and 25% Zr", "family": "dipole layers between amorphous silica and largely crystalline hafnia", "design": {"dopant": "Zr", "codopant": "Ta", "share": 75}, "added_cations_1e14_per_cm2": {"Ta": 5.44, "Zr": 1.81}, "method": "Learned potentials made this structure. NEP89 quenched the two films, and PET-MAD relaxed them, and then, with every mass set to 25 u, melted the middle of the stack at 5000 K, held it at 3200 K for 4.5 ps, cooled it to 1400 K in 9 ps and then to 100 K, and relaxed it. r²SCAN at 500 eV (PAW, Γ point, dipole correction) then relaxed it for up to 12 steps, towards 0.12 eV/Å. Atoms tagged 0 stayed where the potentials put them, and those tagged 2 moved as one body. The undoped stacks' and crystalline oxides' values were calculated beforehand in the DFT code, with the same PAW files. A threshold shift is the vacuum step of a blank, which is the same stack with a layer of HfO₂, less this stack's.", "check_against_measurements": "This method missed its check: for six elements, differences between mean shifts were 0.32 V off, where 0.25 was allowed and predicting no change gives 0.44. That supports a large change's direction, and not its size. The other quantities are unchecked. No measured shift was compared for Zr.", "limits": "There is no silicon channel, gate metal or fixed charge, and the layer was put at the interface by hand. The potentials have no explicit long-range electrostatics. PET-MAD's energies favour large dipoles more than r²SCAN's do, so it probably exaggerates differences between layers. The slab's free faces can set its gap. The melt's height is fixed by an assumed volume for each oxide, which the added thickness mostly repeats.", "note": "This is one small glass. Its step scatters from glass to glass by 0.6 to 1.2 V, depending on the layer, so only the mean of many is a prediction. A state's shares are as the DFT code divides it among the atoms, and another division would give other shares.", "zero_of_the_shifts": "The blank only adds HfO₂ to HfO₂, which should shift nothing, yet its vacuum step lies 0.26 ± 0.05 V from that of the stack with no layer, for an unknown cause. So the zero of these shifts is unsure by about that much, and those from the blank were mostly more negative than the measured ones. This layer's mean shift is negative from the blank and positive from the stack with no layer, so the calculation doesn't show which way it moves a threshold.", "threshold_shift_of_all_cells_V": {"mean": -0.092, "standard_error": 0.071, "cells": 126, "mean_from_the_stack_with_no_layer": 0.18}, "r2SCAN": {"vacuum_step_hafnia_less_silica_eV": -0.523, "slab_gap_eV": 3.661, "highest_filled_state_shares": {"Si": 0.0, "O": 0.96, "Hf": 0.04, "Ta": 0.0, "Zr": 0.0}, "lowest_empty_state_shares": {"Si": 0.01, "O": 0.38, "Hf": 0.09, "Ta": 0.46, "Zr": 0.07}, "threshold_shift_V": -1.017, "largest_force_left_eV_per_angstrom": 0.066, "dopants": {"Ta": {"effective_coordination_number": 4.57, "oxygen_bond_angstrom": 1.911, "share_of_its_oxygens_on_Si": 0.12, "share_of_its_oxygens_on_Hf": 0.68}, "Zr": {"effective_coordination_number": 4.6, "oxygen_bond_angstrom": 2.027, "share_of_its_oxygens_on_Si": 0.3, "share_of_its_oxygens_on_Hf": 0.3}}, "Si_O_Si_bridges": 44, "oxygens_on_one_Si": 8, "O_O_bonds": 0}, "structure_from_the_learned_potentials": {"cell_angstrom": [10.5, 10.5, 30.0], "elements": "Si O Si O O O O Si Si Si O Si Si O O O O O Si O O O Si Si O O Si O O Si Si O Si O O O O O Si O O Si O O O O O Si Si O O O O Si Si O O O O O O Si Si O O O O Si O Si O O O Hf Hf O Hf Hf O Hf Hf O O O O O O O O O Hf Hf Hf O O O O O O O Hf Hf Hf Hf O O O O Hf O O O Hf O O Hf O O O O O Hf O O O O O Hf O O O O Hf O Hf Hf Hf Hf O O O O O Hf Ta Zr O Ta O Ta O O O O Ta O O Ta O O Zr O O O O O O O Ta O O", "tags": "111110010000110110011101010101100001001110000101001011000001110010111011222111211211211111222111121211121212111112122212112122121112111112111221111111111111111111111111111", "positions_angstrom": [[7.374, 6.812, 9.932], [8.044, 10.104, 14.526], [1.228, 4.127, 10.554], [4.688, 2.078, 9.743], [7.182, 0.234, 9.831], [4.228, 0.771, 6.062], [3.615, 0.023, 8.417], [10.428, 6.767, 10.167], [8.544, 1.323, 6.178], [1.654, 8.799, 6.683], [7.317, 7.693, 6.16], [6.32, 3.353, 6.214], [7.163, 4.085, 11.474], [7.113, 3.197, 10.108], [10.498, 6.438, 8.604], [6.977, 5.68, 11.056], [8.881, 7.21, 10.347], [3.289, 8.769, 6.513], [4.272, 9.977, 7.032], [6.464, 8.141, 10.3], [10.294, 2.843, 14.131], [3.118, 8.401, 12.365], [1.027, 1.058, 5.894], [5.768, 3.1, 9.191], [3.034, 5.487, 8.079], [5.783, 3.799, 12.303], [7.544, 6.204, 6.802], [0.974, 7.822, 10.792], [8.376, 9.32, 8.043], [5.056, 2.586, 13.154], [9.866, 2.81, 12.597], [3.107, 3.1, 7.188], [0.102, 6.146, 7.024], [7.594, 2.522, 5.63], [7.888, 10.376, 5.762], [1.083, 10.127, 11.946], [9.104, 5.886, 6.495], [1.35, 9.315, 8.224], [3.876, 1.056, 10.671], [9.863, 0.151, 9.886], [0.231, 5.36, 10.882], [2.081, 4.222, 7.724], [1.308, 1.248, 7.499], [0.946, 4.78, 6.716], [2.177, 1.953, 5.116], [0.684, 3.058, 11.634], [8.712, 1.345, 7.823], [6.227, 9.73, 10.666], [7.343, 9.203, 6.763], [6.665, 4.953, 6.222], [1.974, 3.302, 15.813], [1.139, 9.95, 5.635], [6.599, 9.835, 12.232], [3.76, 5.366, 9.588], [8.544, 0.18, 8.947], [5.803, 9.532, 7.154], [6.145, 2.661, 7.693], [0.892, 7.412, 6.374], [7.179, 6.339, 8.381], [8.566, 3.768, 12.23], [1.199, 3.666, 8.995], [10.088, 0.012, 11.498], [2.012, 0.276, 8.611], [4.918, 3.121, 5.378], [5.105, 4.559, 9.232], [10.025, 1.533, 5.534], [2.305, 0.941, 10.11], [1.514, 8.556, 12.169], [2.8, 4.557, 10.672], [3.613, 2.255, 5.888], [4.189, 6.68, 10.393], [9.206, 9.211, 11.975], [1.824, 9.583, 23.036], [8.83, 7.912, 24.166], [0.091, 5.475, 22.558], [6.96, 6.131, 20.621], [8.774, 2.539, 21.945], [7.002, 9.556, 18.571], [8.84, 4.486, 23.063], [3.808, 7.059, 17.507], [5.179, 8.028, 20.593], [7.081, 6.667, 24.294], [7.144, 5.826, 16.571], [7.021, 1.159, 21.805], [5.329, 1.52, 23.74], [0.382, 8.783, 16.18], [8.977, 9.495, 19.075], [0.1, 0.848, 17.646], [1.642, 9.647, 19.01], [4.746, 2.185, 19.778], [3.572, 0.184, 23.573], [7.073, 0.184, 23.584], [5.328, 7.92, 24.159], [3.4, 9.046, 20.779], [3.534, 3.732, 21.254], [4.945, 0.802, 15.741], [10.109, 3.56, 17.659], [3.583, 9.106, 24.876], [1.978, 6.868, 18.575], [8.831, 1.516, 23.756], [0.019, 0.254, 19.818], [0.174, 2.341, 16.041], [0.055, 7.128, 15.074], [3.591, 5.479, 22.556], [3.624, 6.491, 20.685], [1.83, 1.52, 23.738], [7.227, 3.799, 18.615], [1.82, 7.013, 22.359], [6.94, 5.704, 18.667], [3.663, 1.113, 21.779], [0.132, 8.846, 20.837], [4.795, 5.27, 18.613], [1.769, 2.562, 21.915], [5.341, 4.492, 23.053], [0.218, 6.182, 20.525], [0.07, 0.182, 23.583], [5.321, 7.012, 22.354], [3.581, 6.665, 24.297], [9.048, 1.776, 19.922], [0.076, 9.102, 24.884], [0.792, 8.035, 13.479], [3.488, 0.409, 19.782], [7.07, 9.105, 24.884], [6.329, 1.907, 13.877], [1.84, 4.49, 23.054], [0.081, 6.661, 24.303], [7.093, 3.605, 21.49], [7.096, 5.476, 22.556], [0.062, 3.562, 21.525], [7.147, 8.661, 20.512], [8.604, 7.419, 14.483], [5.33, 9.585, 23.024], [8.433, 2.402, 18.157], [0.014, 0.998, 21.779], [0.376, 5.392, 18.469], [8.968, 7.747, 20.394], [5.413, 2.52, 21.91], [1.827, 7.915, 24.164], [2.033, 4.18, 18.879], [7.102, 0.869, 17.687], [5.263, 9.98, 19.462], [8.834, 7.009, 22.358], [8.824, 9.579, 23.038], [1.86, 7.738, 20.415], [6.752, 7.31, 15.605], [6.988, 0.997, 15.526], [1.761, 1.56, 20.106], [1.547, 9.937, 17.046], [7.174, 8.761, 16.686], [7.889, 8.862, 13.231], [1.752, 0.826, 15.629], [3.074, 0.849, 17.76], [4.674, 10.12, 10.628], [6.328, 7.604, 13.524], [3.473, 1.834, 16.171], [3.995, 3.102, 14.327], [4.951, 7.351, 15.811], [3.808, 3.777, 19.112], [8.566, 2.141, 16.05], [3.118, 5.686, 16.229], [4.568, 7.108, 12.306], [3.05, 8.8, 16.939], [4.185, 3.112, 17.318], [8.87, 6.468, 18.786], [3.862, 5.702, 13.4], [1.141, 5.514, 14.212], [4.094, 1.661, 12.18], [9.435, 1.282, 12.218], [2.727, 4.791, 14.712], [5.606, 7.578, 18.58], [0.174, 6.031, 16.677]]}, "structure_after_r2SCAN": {"cell_angstrom": [10.5, 10.5, 30.0], "elements": "Si O Si O O O O Si Si Si O Si Si O O O O O Si O O O Si Si O O Si O O Si Si O Si O O O O O Si O O Si O O O O O Si Si O O O O Si Si O O O O O O Si Si O O O O Si O Si O O O Hf Hf O Hf Hf O Hf Hf O O O O O O O O O Hf Hf Hf O O O O O O O Hf Hf Hf Hf O O O O Hf O O O Hf O O Hf O O O O O Hf O O O O O Hf O O O O Hf O Hf Hf Hf Hf O O O O O Hf Ta Zr O Ta O Ta O O O O Ta O O Ta O O Zr O O O O O O O Ta O O", "tags": "111110010000110110011101010101100001001110000101001011000001110010111011222111211211211111222111121211121212111112122212112122121112111112111221111111111111111111111111111", "positions_angstrom": [[7.324, 6.784, 9.942], [8.008, 10.101, 14.406], [1.216, 4.109, 10.558], [4.624, 2.073, 9.712], [7.182, 0.221, 9.839], [4.228, 0.771, 6.062], [3.615, 0.023, 8.417], [10.399, 6.766, 10.164], [8.544, 1.323, 6.178], [1.654, 8.799, 6.683], [7.317, 7.693, 6.16], [6.32, 3.353, 6.214], [7.053, 4.081, 11.5], [7.03, 3.167, 10.151], [10.498, 6.438, 8.604], [6.865, 5.662, 11.048], [8.838, 7.112, 10.383], [3.289, 8.769, 6.513], [4.272, 9.977, 7.032], [6.455, 8.142, 10.238], [10.046, 2.781, 14.114], [2.933, 8.416, 12.426], [1.027, 1.058, 5.894], [5.722, 3.09, 9.188], [3.034, 5.487, 8.079], [5.712, 3.764, 12.38], [7.544, 6.204, 6.802], [0.873, 7.9, 10.76], [8.376, 9.32, 8.043], [4.926, 2.543, 13.193], [9.743, 2.826, 12.558], [3.107, 3.1, 7.188], [0.102, 6.146, 7.024], [7.594, 2.522, 5.63], [7.888, 10.376, 5.762], [0.943, 10.16, 12.033], [9.104, 5.886, 6.495], [1.35, 9.315, 8.224], [3.845, 1.034, 10.655], [9.882, 0.162, 9.848], [0.293, 5.392, 10.886], [2.081, 4.222, 7.724], [1.308, 1.248, 7.499], [0.946, 4.78, 6.716], [2.177, 1.953, 5.116], [0.617, 3.081, 11.658], [8.712, 1.345, 7.823], [6.196, 9.71, 10.649], [7.343, 9.203, 6.763], [6.665, 4.953, 6.222], [1.676, 3.186, 15.723], [1.139, 9.95, 5.635], [6.482, 9.803, 12.229], [3.738, 5.356, 9.598], [8.544, 0.18, 8.947], [5.803, 9.532, 7.154], [6.145, 2.661, 7.693], [0.892, 7.412, 6.374], [7.179, 6.339, 8.381], [8.491, 3.838, 12.209], [1.185, 3.662, 8.991], [9.987, 0.042, 11.472], [2.012, 0.276, 8.611], [4.918, 3.121, 5.378], [5.084, 4.562, 9.225], [10.025, 1.533, 5.534], [2.268, 0.904, 10.118], [1.338, 8.572, 12.192], [2.804, 4.492, 10.66], [3.613, 2.255, 5.888], [4.111, 6.676, 10.423], [9.07, 9.245, 11.866], [1.386, 9.479, 22.943], [8.392, 7.807, 24.073], [-0.347, 5.371, 22.465], [6.465, 6.04, 20.514], [8.341, 2.435, 21.856], [6.558, 9.496, 18.507], [8.402, 4.381, 22.97], [3.427, 6.973, 17.407], [4.789, 7.923, 20.517], [6.643, 6.562, 24.201], [6.869, 5.972, 16.504], [6.587, 1.06, 21.718], [4.891, 1.415, 23.647], [0.081, 8.639, 16.104], [8.542, 9.403, 18.977], [-0.235, 0.721, 17.587], [1.25, 9.532, 18.941], [4.324, 2.115, 19.708], [3.134, 0.08, 23.48], [6.635, 0.079, 23.492], [4.89, 7.816, 24.066], [2.996, 8.929, 20.686], [3.096, 3.64, 21.171], [4.623, 0.703, 15.699], [9.751, 3.457, 17.601], [3.145, 9.002, 24.783], [1.575, 6.781, 18.462], [8.393, 1.411, 23.663], [-0.389, 0.158, 19.725], [-0.152, 2.228, 16.013], [-0.239, 6.998, 14.989], [3.153, 5.374, 22.463], [3.205, 6.357, 20.567], [1.392, 1.415, 23.645], [6.83, 3.764, 18.456], [1.382, 6.908, 22.266], [6.544, 5.661, 18.554], [3.224, 1.022, 21.697], [-0.278, 8.762, 20.752], [4.415, 5.22, 18.465], [1.331, 2.458, 21.833], [4.903, 4.388, 22.96], [-0.178, 6.088, 20.433], [-0.368, 0.077, 23.49], [4.883, 6.908, 22.261], [3.143, 6.56, 24.204], [8.629, 1.687, 19.829], [-0.362, 8.997, 24.792], [0.533, 7.957, 13.416], [3.076, 0.321, 19.712], [6.632, 9.0, 24.792], [6.131, 1.782, 13.934], [1.402, 4.385, 22.962], [-0.357, 6.556, 24.21], [6.661, 3.51, 21.392], [6.658, 5.372, 22.463], [-0.374, 3.467, 21.43], [6.741, 8.575, 20.448], [8.332, 7.366, 14.437], [4.892, 9.48, 22.931], [8.039, 2.351, 18.078], [-0.423, 0.903, 21.689], [-0.015, 5.306, 18.391], [8.567, 7.679, 20.316], [4.983, 2.421, 21.832], [1.389, 7.811, 24.072], [1.652, 4.093, 18.778], [6.698, 0.826, 17.684], [4.878, 9.928, 19.454], [8.396, 6.904, 22.265], [8.386, 9.475, 22.946], [1.456, 7.634, 20.319], [6.367, 7.386, 15.49], [6.694, 0.73, 15.55], [1.332, 1.457, 20.021], [1.201, 9.836, 16.979], [6.636, 9.018, 16.424], [7.814, 8.833, 13.168], [1.422, 0.72, 15.566], [2.708, 0.747, 17.698], [4.644, 10.105, 10.59], [6.097, 7.618, 13.473], [3.153, 1.736, 16.115], [3.786, 3.05, 14.294], [4.576, 7.252, 15.685], [3.427, 3.74, 19.055], [8.268, 1.937, 16.023], [2.7, 5.636, 16.124], [4.335, 7.078, 12.373], [2.729, 8.725, 16.871], [3.813, 3.018, 17.284], [8.48, 6.378, 18.736], [3.567, 5.629, 13.354], [0.826, 5.379, 14.093], [4.022, 1.636, 12.155], [9.29, 1.335, 12.091], [2.412, 4.674, 14.627], [5.246, 7.566, 18.447], [-0.239, 5.897, 16.58]]}, "run_times": ["melt and quench of 2 cells with the learned potential PET-MAD, 64 runs (171 atoms): 2,105 to 7,622 s each on 4 vCPUs (AMD EPYC, Intel Xeon).", "r²SCAN relaxation, 127 runs (171 atoms): 131 to 678 s each on 16 vCPUs (AMD EPYC, Intel Xeon).", "HSE06 single point, 4 runs (171 atoms): 549 to 724 s each on 16 vCPUs (AMD EPYC)."]}